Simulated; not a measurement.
{"formula": "Y6Zn2Ga", "space_group": "Immm", "property": "electric field gradients and quadrupole couplings", "method": {"name": "r²SCAN", "program": "dft", "known_error": "In our tests on 74 crystals, 83 quadrupole couplings of various elements lay typically 10% from the measured ones, and within 25% four times in five, though small ones can be far off."}, "notes": ["The gradients are for atoms at rest. Vzz is the tensor's principal value of largest size. A coupling is the size of eQVzz/h, for the isotope's tabulated quadrupole moment Q (Stone, IAEA, INDC(NDS)-0833, 2021). A site's number counts its element's sites in the structure's order."], "values": {"sites": {"Y1": {"Vzz_1e21_V_per_m2": -1.73, "asymmetry": 0.73}, "Y2": {"Vzz_1e21_V_per_m2": -5.71, "asymmetry": 0.63}, "Y3": {"Vzz_1e21_V_per_m2": -7.31, "asymmetry": 0.65}, "Zn1": {"Vzz_1e21_V_per_m2": -5.74, "asymmetry": 0.13, "isotope": "67Zn", "quadrupole_coupling_size_MHz": 16.9, "highest_NQR_line_MHz": 5.06}, "Zn2": {"Vzz_1e21_V_per_m2": 5.94, "asymmetry": 0.31, "isotope": "67Zn", "quadrupole_coupling_size_MHz": 17.5, "highest_NQR_line_MHz": 5.16}, "Ga1": {"Vzz_1e21_V_per_m2": -2.48, "asymmetry": 0.46, "Vzz_axis": "along a", "isotope": "69Ga", "quadrupole_coupling_size_MHz": 10.3, "highest_NQR_line_MHz": 5.31}, "Ga2": {"Vzz_1e21_V_per_m2": -4.91, "asymmetry": 0.35, "Vzz_axis": "along c", "isotope": "69Ga", "quadrupole_coupling_size_MHz": 20.3, "highest_NQR_line_MHz": 10.4}}}, "structure": {"cell": {"a": 9.744, "b": 9.809, "c": 10.04}, "sites": [["Y", "8l", 0, 0.21, 0.1783], ["Y", "8m", 0.3041, 0, 0.2413], ["Y", "8n", 0.3226, 0.2681, 0], ["Zn", "4e", 0.1385, 0, 0], ["Zn", "4i", 0, 0, 0.3763], ["Ga", "2b", 0, 0.5, 0.5], ["Ga", "2d", 0.5, 0, 0.5]], "relaxed_in": "r²SCAN", "starting_structure": "a calculated one from the Alexandria database"}, "ground_state": {"method": "r²SCAN", "program": "dft", "energy_above_hull_meV_per_atom": 51, "magnetic_order": "none"}, "notes_on_the_results": {"notes": ["By Löwdin's projections, Ga1's p orbital along the axis of Vzz holds 0.97 electrons, and the two across it 0.89 each on average; Ga2's p orbital along the axis of Vzz holds 1.01 electrons, and the two across it 0.95 each on average. These counts move charge from anions to cations, so they compare only between sites with like neighbours, and to about 0.03 electron. In our tests an imbalance of under 0.2 electron followed the gradient poorly.", "At Y1, Y2, Y3, Zn1 and Zn2, a coarser mesh of k-points may change the gradient by up to a quarter, or by 0.04 × 10²¹ V/m² where it is small."]}, "run_times": {"this_property": ["r²SCAN single point with electric field gradients, 2 runs (18 atoms): 19 s (192 k-points) and 25 s (500 k-points) on 16 vCPUs (AMD EPYC).", "r²SCAN single point (18 atoms, 192 k-points): 28 s on 16 vCPUs (AMD EPYC).", "Together these used 19 vCPU-minutes."]}}